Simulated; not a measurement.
{"formula": "CsEuTaS4", "space_group": "P2_1/m", "property": "band gap", "method": {"name": "HSE06, without phonons or spin–orbit coupling, but for the values that name the coupling", "program": "our DFT code", "known_error": "In our tests on three rock-salt chalcogenides of divalent europium, HSE06's gap was 1 to 1.5 eV narrower than the measured one, and we have no test on its other compounds."}, "notes": ["With divalent europium this gap depends on the code: VASP's is usually about 0.3 eV narrower than our DFT code's.", "That is with the moments along c, and is only an estimate, since a magnet's band edges may be other states in the two methods.", "The remaining notes are on the crystal's structure and ground state.", "r²SCAN can make the volume of a compound of divalent Eu 5% too small.", "r²SCAN puts europium's filled 4f states too high, so the real gap may be much wider than r²SCAN's.", "r²SCAN+rVV10 can choose the wrong magnetic order, or give one to a crystal that really has none."], "caution": "The crystal's structure or ground state is in some doubt; see the notes after the results.", "values": {"band_gap_eV": 2.15, "gap_type": "direct", "valence_top_at": "Γ", "conduction_bottom_at": "Γ", "least_direct_gap_eV": 2.15, "band_gap_with_spin_orbit_eV": 1.96}, "structure": {"cell": {"a": 6.81, "b": 6.882, "c": 9.465, "beta": 108.49}, "sites": [["Cs", "2e", 0.2244, 0.25, 0.4364], ["Eu", "2e", 0.2724, 0.25, 0.9536], ["Ta", "2e", 0.7117, 0.25, 0.8276], ["S", "2e", 0.9115, 0.25, 0.6754], ["S", "2e", 0.9161, 0.25, 0.0679], ["S", "4f", 0.5081, 0.008, 0.2112]], "relaxed_in": "r²SCAN+rVV10", "starting_structure": "a guess, made by putting other elements into another crystal's structure, and relaxing or resizing it with learned potentials"}, "ground_state": {"method": "r²SCAN+rVV10", "program": "our DFT code", "energy_above_hull_meV_per_atom": 21, "band_gap_eV": 0.65, "band_gap_with_spin_orbit_eV": 0.46, "magnetic_order": "ferromagnetic", "kind_of_order_is_decided_in_this_method": false}, "notes_on_the_results": {"notes": ["Both edges belong to the majority spin.", "The gap with spin–orbit coupling is HSE06's, less the 0.19 eV that the coupling takes from the gap in r²SCAN+rVV10 on this structure.", "The remaining notes are on the crystal's structure and ground state.", "The magnetic order is undecided, since the lowest states are too close to rank with confidence."]}, "run_times": {"this_property": ["Our DFT code, HSE06 single point with band energies (14 atoms, 3×3×3 k-mesh, bands at 8 k-points, spin-polarised): 70 s on 16 vCPUs (Intel Xeon)."]}}